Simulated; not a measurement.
{"formula": "TaNiPt6", "space_group": "Fmmm", "property": "relaxed structure and formation energy", "method": {"name": "r²SCAN", "program": "our DFT code", "known_error": "On magnetic metals in our tests, it missed measured formation enthalpies by 0.08 eV per atom and volumes by 2% on average. Its competing phases and elements may have used any of our builds. Put on one zero, their energies agreed within 0.13 meV per atom in nine of ten, but about one magnetic run in fifty ended in another state."}, "notes": ["A learned potential took the relaxation's first steps, and DFT finished it. No distortion of lower symmetry was looked for, except any that an order of spins or orbitals brings, so the crystal may be unstable against one.", "The values with spin–orbit coupling rest on a further run, with no atom moved and the spins started along c. All the others leave it out. In our tests on six compounds, our DFT code and VASP differed by 0.01 eV per atom on average in the coupling's effect on the formation energy.", "The hull is built from a list of measured and predicted phases of these elements, in the same method. Most of those were relaxed by a learned potential and then loosely by DFT, which in a few left the potential's cell as it was.", "In our tests the cohesive energies of 22 transition metals missed by 0.4 eV per atom on average, and a compound carries its elements' errors in proportion.", "The states at the Fermi level are averaged over about 0.1 eV.", "A label such as Pt1 counts that element's sites, in the structure's order.", "The formation energy is relative to bcc Ta, ferromagnetic fcc Ni and fcc Pt.", "Our list of phases has no other structure of this formula, so none was compared.", "r²SCAN can give a metal moments that are too large, or that the real one lacks, and can choose the wrong order."], "structure": {"cell": {"a": 5.525, "b": 7.78, "c": 11.148}, "sites": [["Ta", "4a", 0, 0, 0], ["Ni", "4b", 0, 0, 0.5], ["Pt", "8i", 0, 0, 0.2498], ["Pt", "16j", 0.25, 0.25, 0.1213]], "relaxed_in": "r²SCAN", "before_relaxation": {"source": "a calculated one from the Alexandria database", "space_group": "Fmmm", "cell": {"a": 5.56, "b": 7.847, "c": 11.256}, "sites": [["Ta", "4a", 0, 0, 0], ["Ni", "4b", 0, 0, 0.5], ["Pt", "8i", 0, 0, 0.2505], ["Pt", "16j", 0.25, 0.25, 0.1211]]}}, "values": {"formation_energy_eV_per_atom": -0.401, "energy_above_hull_meV_per_atom": 65, "cohesive_energy_eV_per_atom": 6.24, "band_gap_eV": 0.0, "states_at_fermi_level_per_eV_per_atom": 0.68, "unenhanced_sommerfeld_coefficient_mJ_per_K2_per_mol_of_atoms": 1.61, "density_g_per_cm3": 19.55, "volume_Å3_per_atom": 14.97, "magnetic_order": "antiferromagnetic", "kind_of_order_is_decided_in_this_method": true, "net_moment_μB_per_formula_unit": 0.0, "formation_energy_with_spin_orbit_eV_per_atom": -0.388, "band_gap_with_spin_orbit_eV": 0.0, "states_at_fermi_level_with_spin_orbit_per_eV_per_atom": 0.7, "dimensions_of_bonding": 3, "is_polar": false, "nearest_neighbours_Å": {"Pt–Pt": 2.7, "Ni–Pt": 2.74, "Ta–Pt": 2.74}, "neighbours": {"Ta": "10 Pt (8 at 2.74 and 2 at 2.78 Å) and 2 Ni at 2.76 Å [cuboctahedron]", "Ni": "10 Pt (8 at 2.74 and 2 at 2.79 Å) and 2 Ta at 2.76 Å [cuboctahedron]", "Pt1": "10 Pt (2 at 2.76, 4 at 2.78 and 4 at 2.79 Å), 1 Ta at 2.78 Å and 1 Ni at 2.79 Å [cuboctahedron]", "Pt2": "8 Pt at 2.70 to 2.87 Å, 2 Ta at 2.74 Å and 2 Ni at 2.74 Å [cuboctahedron]"}, "lowest_mixture_of_other_formulas": [{"formula": "TaPt8", "space_group": "I4/mmm", "share_of_atoms": 0.45, "formation_energy_eV_per_atom": -0.445, "structure_is_by_analogy": true}, {"formula": "TaNiPt4", "space_group": "Cmmm", "share_of_atoms": 0.45, "formation_energy_eV_per_atom": -0.56, "structure_is_by_analogy": true}, {"formula": "NiPt", "space_group": "P4/mmm", "share_of_atoms": 0.1, "formation_energy_eV_per_atom": -0.132, "structure_is_from": "the Materials Project"}], "energy_above_that_mixture_meV_per_atom": 65}, "run_times": {"relaxation_and_ground_state": ["The learned potential PET-OMat, first guess at the structure, which DFT may not use (8 atoms): 8 s on 4 vCPUs (AMD EPYC).", "Our DFT code, r²SCAN single point, 4 runs (8 atoms): from 8 s (64 k-points, spin-polarised) to 12 s (384 k-points, spin-polarised, light settings) on 4 vCPUs (AMD EPYC), summing to 40 s.", "Our DFT code, r²SCAN single point, 10 runs (spin-polarised): from 15 s (16 atoms, 192 k-points, light settings) to 3.2 min (32 atoms, 256 k-points) on 16 vCPUs, summing to 9.8 min.", "Our DFT code, r²SCAN relaxation, 2 runs (spin-polarised, 4 steps): 20 s (8 atoms, 360 k-points) and 4.0 min (16 atoms, 512 k-points) on 16 vCPUs (Intel Xeon).", "Our DFT code, r²SCAN single point with band energies (32 atoms, 256 k-points, bands at 108 k-points, spin-polarised): 2.8 min on 16 vCPUs (Intel Xeon).", "Our DFT code, r²SCAN single point with density of states (32 atoms, 45 k-points, 360-point k-mesh for the density of states, spin-polarised): 49 s on 16 vCPUs (Intel Xeon).", "Our DFT code, r²SCAN+SOC single point with density of states (32 atoms, 45 k-points, 360-point k-mesh for the density of states): 5.7 min on 16 vCPUs (Intel Xeon).", "Together these used 6.3 vCPU-hours."]}}